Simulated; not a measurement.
{"formula": "C10H10Cl6N2O2U", "space_group": "P-1", "property": "orbital make-up of the electronic states", "method": {"name": "r²SCAN+rVV10, with Löwdin's projections of the states", "program": "our DFT code", "known_error": "In our tests on 61 crystals, our DFT code and VASP agreed within 0.05 eV on a centre and 1 point on a share nine times in ten, but another choice of orbitals often changes a share by 10 to 60% of itself, and typically moves a centre by 0.1 eV, or by 0.3 for an early metal's d and 0.7 for a metal's p."}, "notes": ["Our DFT code projects the states on free atoms' orbitals, made orthogonal by Löwdin's method, and our own script averages over energy, so counts and shares are approximate.", "A shell's centre is the mean energy of the middle 80% of its filled states, over all its element's atoms, and its marks are the means around their 10% and 90% points. Its count includes its share of the bonds, so a formally empty shell has one too.", "Energies are from the valence-band top, and states are counted down to −12 eV. A shell may have gaps between its marks, so its centre is a mean and needn't be a level. Weight in a distant band can pull a mark far out, and the centre too.", "In reality the 5f states of U are much changed by spin–orbit coupling and by correlation, which are left out, so their figures are only a rough guide.", "The shares of the highest filled and the lowest empty state are means over any states that are degenerate with them. Those within 0.3 eV can differ, since a flatter band nearby can outweigh that state.", "The rest of the states lies in shells that aren't named, such as most elements' outer s, or in no orbital, as between the atoms. Most metals' empty p shells aren't projected on, so their neighbours' counts and shares take in part of that weight.", "The d shell of U is wide enough to take in part of the neighbours' states, so its weight in the filled states can be too high.", "The remaining notes are on the crystal's structure and ground state.", "In a crystal of molecules, the gap in r²SCAN+rVV10 was typically 35 to 45% narrower than by G₀W₀ in our tests.", "With spin–orbit coupling a gap in r²SCAN+rVV10 is usually too narrow, so it needn't be nearer the real one than the gap without."], "caution": "Some of these results are doubtful; see the notes after them.", "structure": {"cell": {"a": 6.899, "b": 7.82, "c": 8.879, "alpha": 89.22, "beta": 73.73, "gamma": 73.05}, "sites": [["N", "2i", 0.4635, 0.7564, 0.2144], ["H", "2i", 0.1218, 0.7462, 0.5615], ["H", "2i", 0.2638, 0.9602, 0.3798], ["H", "2i", 0.3332, 0.4519, 0.9464], ["H", "2i", 0.4594, 0.6842, 0.7808], ["H", "2i", 0.4828, 0.1534, 0.8573], ["U", "1a", 0, 0, 0], ["C", "2i", 0.2385, 0.6985, 0.449], ["C", "2i", 0.3149, 0.8171, 0.3516], ["C", "2i", 0.3202, 0.5168, 0.4002], ["C", "2i", 0.4548, 0.4179, 0.8346], ["C", "2i", 0.4748, 0.4568, 0.257], ["O", "2i", 0.1745, 0.7885, 0.0201], ["Cl", "2i", 0.2245, 0.1666, 0.1167], ["Cl", "2i", 0.2475, 0.0054, 0.7124], ["Cl", "2i", 0.2383, 0.3627, 0.52]], "relaxed_in": "r²SCAN+rVV10", "starting_structure": "a measured one from the Crystallography Open Database"}, "values": {"filled_shells": {"N 2p": {"electrons_per_atom": 3.5, "centre_eV": -6.65, "lower_mark_eV": -11.0, "upper_mark_eV": -2.4}, "H 1s": {"electrons_per_atom": 0.6, "centre_eV": -5.99, "lower_mark_eV": -10.0, "upper_mark_eV": -3.7}, "U 6d": {"electrons_per_atom": 1.8, "centre_eV": -2.46, "lower_mark_eV": -3.2, "upper_mark_eV": -1.4}, "U 5f": {"electrons_per_atom": 2.7, "centre_eV": -1.45, "lower_mark_eV": -2.2, "upper_mark_eV": -0.2}, "C 2p": {"electrons_per_atom": 2.7, "centre_eV": -4.9, "lower_mark_eV": -9.6, "upper_mark_eV": -1.1}, "O 2p": {"electrons_per_atom": 4.4, "centre_eV": -2.34, "lower_mark_eV": -3.7, "upper_mark_eV": -0.8}, "Cl 3p": {"electrons_per_atom": 5.3, "centre_eV": -1.24, "lower_mark_eV": -3.9, "upper_mark_eV": -0.3}}, "shares_within_0.3_eV_of_the_valence_band_top_percent": {"Cl 3p": 70, "O 2p": 12, "U 5f": 10, "C 2p": 4, "the rest": 4}, "shares_within_0.3_eV_of_the_conduction_band_bottom_percent": {"U 5f": 93, "Cl 3p": 6, "the rest": 1}, "shares_of_the_highest_filled_state_percent": {"Cl 3p": 60, "U 5f": 16, "O 2p": 14, "C 2p": 4, "the rest": 6}, "shares_of_the_lowest_empty_state_percent": {"U 5f": 99}}, "ground_state": {"method": "r²SCAN+rVV10", "program": "our DFT code", "energy_above_hull_meV_per_atom": 196, "magnetic_order": "none"}, "notes_on_the_results": {"notes": ["What a shell has below the lowest energy that is counted, as in the 2s bands of N, O and F, is left out, so its count can be short. That limit may run through a band here, so the marks and centres of N 2p and H 1s may depend on it."]}, "run_times": {"this_property": ["Our DFT code, r²SCAN+rVV10 single point with density of states (31 atoms, 48 k-points, 504-point k-mesh for the density of states): 95 s on 16 vCPUs (AMD EPYC)."]}}